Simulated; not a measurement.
{"formula": "Al2O3", "space_group": "Pbcn", "property": "point defect", "of": {"defect": "Si on Al's site"}, "method": {"name": "HSE06 supercell at one k-point, with the atoms held where r²SCAN left them after a search in PBEsol, and corrected for its size", "program": "VASP 6.6.1, with our DFT code for the band gap and the permittivities, and pydefect 0.10.1 for the correction", "known_error": "Twenty donors' levels were 0.13 eV from measured ones on average, but the eight deeper than 0.1 eV were 0.3 off and the worst 1.2."}, "notes": ["Charges from +1 to −1 were calculated, in a supercell of 80 atoms whose images lie 9.6 Å apart. There, at one mean-value k-point, away from Γ, VASP relaxed eleven defect structures with PBEsol, and then, with r²SCAN, the best at each charge that the defect held. A relaxation stops, often at its first step in the second functional, once it is predicted to gain under 4 meV more in the first or 8 meV in the second, and that gain is counted. One that runs out of steps may have up to 50 meV left. The size correction (after Kumagai and Oba) uses a static permittivity of 9.9 to 13.8 by axis.", "Only the nearest neighbours are listed, so longer bonds may be left out.", "The remaining notes are on the crystal's structure and ground state.", "The gap in r²SCAN is typically 20 to 30% too narrow, by our tests."], "caution": "Some of these results are doubtful; see the notes after them.", "structure": {"cell": {"a": 7.018, "b": 4.798, "c": 4.939}, "sites": [["Al", "8d", 0.1093, 0.2479, 0.031], ["O", "4c", 0, 0.9501, 0.25], ["O", "8d", 0.1541, 0.393, 0.3981]], "relaxed_in": "r²SCAN", "starting_structure": "a calculated one from the Materials Project"}, "values": {"host_band_gap_eV": 7.49, "stable_charges": [1, -1], "transition_levels": [{"charges": "+1/-1", "above_valence_band_eV": 6.52, "below_conduction_band_eV": 0.97}]}, "ground_state": {"method": "r²SCAN", "program": "our DFT code", "energy_above_hull_meV_per_atom": 101, "magnetic_order": "none"}, "notes_on_the_results": {"notes": ["VASP then ran HSE06 on three of the defect's structures and on the perfect cell, with the atoms held. Those are the states that were stable in r²SCAN or might become so, and the hybrid hasn't tested any other charge. The valence-band top is the perfect cell's highest level, moved by r²SCAN's step from its k-point to the true top, and the gap of 7.5 eV is HSE06's by our DFT code.", "As the Fermi level rises through the gap, the defect's charge goes from +1 to −1. (+1/−1) lies 6.52 eV above the valence-band top and 0.97 eV below the conduction-band bottom. It takes more than one electron at once (negative U), and there the charge 0 lies 0.36 eV higher.", "Counting from the valence-band top, the study from r²SCAN's energies, in the same gap, has (+1/0) at 5.94 eV; (0/−1) unsettled at 7.33 eV. That study's energy at a charge of 0 isn't plain r²SCAN's, whose self-interaction tends to spread a carrier. The trapped electron's energy is taken from its orbital, as calculated in the same structure without that carrier. Not all of that study's levels are settled.", "At a charge of +1, it has 6 O at 1.77 to 1.90 Å, where Al had 6 O at 1.85 to 2.01 Å. At a charge of −1, it has 3 O at 1.80 to 1.89 Å, where Al had 6 O at 1.85 to 2.01 Å (of which 3 O are now 2.39 to 2.56 Å away), and lies 0.3 Å off the site.", "With self-interaction taken out, the study in r²SCAN traps an electron 1.55 eV from the conduction-band bottom, at a charge of 0. Methods can differ by half an eV or more on such a carrier, even on one structure.", "HSE06 often makes so wide a gap too narrow, by a few tenths of an eV or, in the widest, by over 2 eV, so levels may lie further from one edge or both than is given, and one just inside the true gap may be missed.", "The remaining notes are on the crystal's structure and ground state.", "The crystal lies 101 meV per atom above another structure of this formula, a measured one (COD 2300448) in space group R-3c."]}, "run_times": {"this_property": ["Our DFT code, r²SCAN single point (20 atoms, 72 k-points): 9 s on 4 vCPUs (Intel Xeon Platinum 8375C).", "Our DFT code, HSE06 single point (20 atoms, 32 k-points): 9 s on 16 vCPUs (AMD EPYC).", "Our DFT code, r²SCAN single point with band energies (20 atoms, 96 k-points, bands at 4 k-points): 6 s on 16 vCPUs (AMD EPYC).", "Our DFT code, r²SCAN DFPT Γ-point phonons, permittivity and Born charges with their ground state (20 atoms, 72 k-points, further k-points of its own for the field's response): 20 s on 16 vCPUs (AMD EPYC).", "pydefect, finite-size charge corrections, 18 runs: 2 to 3 s each on 4 vCPUs (AMD EPYC), summing to 50 s.", "Its runs, timed or not, include those on the perfect crystal, and the semilocal search for the defect's structures."]}}